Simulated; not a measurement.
{"formula": "MgCdSi2As4", "space_group": "I-4", "property": "surface energy and band edges", "of": {"face": "(1 0 1)", "terminations": ["half a plane of As, with Cd at 0.66 Å beneath it as cut", "half a plane of As, with Mg at 0.64 Å beneath it as cut"]}, "method": {"name": "r²SCAN on a slab, with HSE06 for the band edges that are marked so", "program": "dft", "known_error": "In our tests on ten faces, ionisation energies were on average 0.4 eV off in HSE06 and 0.8 in r²SCAN, and up to 1.1 and 1.7 too low (MgO), and seven faces' affinities 0.3 and 0.4 eV off on average, and up to 0.9 and 1.2; the surface energy is untested."}, "notes": ["The band edges are the crystal's own, and leave out the face's states in the gap, which either side may hold.", "The cut leaves half of one plane on each side, and a face that ends in a whole plane can have very different values.", "The cut breaks 4.1 Cd–As (2.66 Å), 4.1 Mg–As (2.61 Å) and 2.7 Si–As (2.36 Å) bonds per nm², for the two new faces together.", "The slab's two sides differ, so its energy and stress are their means, and any pair of numbers is in the order of the terminations.", "The slab is bare and stoichiometric. A learned potential (PET-OMat) chose its cut and starting positions, from which r²SCAN relaxed it, with its middle held. A reconstruction may have been missed.", "The remaining notes are on the crystal's structure and ground state.", "The gap in r²SCAN is typically 20 to 30% too narrow, by our tests."], "caution": "Some of these results are doubtful; see the notes after them.", "structure": {"cell": {"a": 5.913, "c": 10.823}, "sites": [["Mg", "2a", 0, 0, 0], ["Cd", "2c", 0, 0.5, 0.25], ["Si", "2b", 0, 0, 0.5], ["Si", "2d", 0, 0.5, 0.75], ["As", "8g", 0.2114, 0.2535, 0.6229]], "relaxed_in": "r²SCAN", "starting_structure": "a calculated one from the Open Quantum Materials Database", "slab": {"atoms": 64, "thickness_A": 20.8, "surface_cell": {"a": 6.84, "b": 10.8, "gamma": 99.2}}}, "values": {"mean_surface_energy_J_per_m2": 0.8, "ionisation_energy_eV": [4.97, 4.84], "electron_affinity_eV": [3.39, 3.26], "ionisation_energy_hse06_eV": [5.11, 5.02], "electron_affinity_hse06_eV": [3.23, 3.14], "empty_surface_states_below_conduction_bottom_eV": 0.37, "mean_tensile_surface_stress_averaged_over_directions_N_per_m": 2.0, "outer_atoms_move_out_from_slab_middle_A": [{"As": -0.34}, {"As": -0.32}]}, "ground_state": {"method": "r²SCAN", "program": "dft", "energy_above_hull_meV_per_atom": 0, "magnetic_order": "none"}, "notes_on_the_results": {"notes": ["Relaxing forms new As–As bonds of 2.55 Å.", "It moves Cd atoms by up to 2.0 Å, so the values are of a face that has rearranged, and may no longer end as it was cut.", "Another cut of this face gives 0.91 J/m², as the mean of its two sides."]}, "run_times": {"this_property": ["The learned potential PET-OMat, first guess at the structure, which DFT may not use (8 atoms): 9 s on 4 vCPUs (AMD EPYC).", "The learned potential PET-OMat, screening and relaxations of candidate slabs, 3 runs (at most 128 atoms): from 55 s (1 face) to 3.8 min (14 faces) on 16 vCPUs (Intel Xeon), summing to 5.6 min.", "r²SCAN single point, 28 runs: from 15 s (48 atoms, 4 k-points, cell with vacuum) to 3.0 min (64 atoms, 40 k-points, cell with vacuum) on 16 vCPUs (AMD EPYC), summing to 27 min.", "r²SCAN single point, 7 runs: from 10 s (8 atoms, 54 k-points) to 41 s (24 atoms, 9 k-points, cell with vacuum) on 4 vCPUs (AMD EPYC), summing to 2.6 min.", "r²SCAN relaxation in a fixed cell, 11 runs (cell with vacuum): from 25 s (24 atoms, 9 k-points, 5 steps) to 6.9 min (64 atoms, 24 k-points, 16 steps) on 16 vCPUs (AMD EPYC), summing to 19 min.", "r²SCAN single point with band energies, 4 runs (cell with vacuum): from 43 s (40 atoms, 9 k-points, bands at 20 k-points) to 2.7 min (64 atoms, 15 k-points, bands at 22 k-points) on 16 vCPUs (AMD EPYC), summing to 7.3 min.", "r²SCAN single point with band energies (8 atoms, 4×4×4 k-mesh, bands at 1 k-point): 7 s on 4 vCPUs (AMD EPYC).", "HSE06 single point with band energies (8 atoms, 4×4×4 k-mesh, bands at 4 k-points): 26 s on 16 vCPUs (AMD EPYC).", "HSE06 single point, 5 runs (cell with vacuum): from 2.9 min (24 atoms, 4 k-points) to 53 min (48 atoms, 6 k-points) on 16 vCPUs (AMD EPYC), summing to 2.9 h.", "Together these used 63 vCPU-hours.", "These runs were for 7 cuts of its faces together."]}}